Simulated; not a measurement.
{"formula": "K2Sn(AsO4)2", "space_group": "P-3", "property": "refractive index and optical absorption", "method": {"name": "r²SCAN by independent particles, moved to HSE06's gap, without excitons, local fields, phonons or spin–orbit coupling", "program": "dft", "known_error": "In our tests on 54 crystals with direct gaps over 1.2 eV, it missed the refractive index measured below the gap by 3% on average, while Abbe numbers were about a quarter too high, and absorption near the edge was often only half the measured."}, "notes": ["The remaining notes are on the crystal's structure and ground state.", "The gap in r²SCAN is typically 20 to 30% too narrow, by our tests."], "values": {"refractive_index_at_long_wavelengths": 1.64, "electronic_permittivity": 2.68, "refractive_index_at_589_nm": 1.66, "birefringence_at_long_wavelengths": 0.003, "birefringence_at_589_nm": 0.004, "abbe_number": 48, "onset_of_direct_absorption_at_1_per_μm_eV": 5.75, "onset_above_band_gap_eV": 0.72, "onset_of_direct_absorption_at_10_per_μm_eV": 6.01, "direct_absorption_at_589_nm_per_μm": 0, "efficiency_of_an_ideal_solar_cell_0.5_μm_thick_by_direct_absorption_percent": 0.0}, "structure": {"cell": {"a": 5.128, "c": 9.375}, "sites": [["K", "2d", "1/3", "2/3", 0.3578], ["Sn", "1a", 0, 0, 0], ["As", "2d", "1/3", "2/3", 0.8148], ["O", "2d", "1/3", "2/3", 0.6374], ["O", "6g", 0.0336, 0.3382, 0.8706]], "relaxed_in": "r²SCAN", "starting_structure": "a guess, made by putting other elements into another crystal's structure, and relaxing or resizing it with learned potentials"}, "ground_state": {"method": "r²SCAN", "program": "dft", "energy_above_hull_meV_per_atom": 0, "magnetic_order": "none"}, "notes_on_the_results": {"notes": ["Every transition is moved up by 1.15 eV, which makes the least direct gap 5.09 eV, as in HSE06. The band gap in HSE06 is 5.03 eV, and without phonons nothing is absorbed between the two.", "The transition across r²SCAN's least direct gap, at Γ, is forbidden or nearly so: its Kane energy 2|p|²/m is under 0.01 eV. The first transition at that point whose mean Kane energy is 1 eV or more lies 0.73 eV higher.", "Direct absorption that is under 1 per μm, but can still matter in a thick piece, begins at the least direct gap of 5.09 eV.", "Some polarisation reaches 1 per μm at 5.72 eV, and at 5.81 eV all of them do, a spread of 0.08 eV. By axis, it is first reached at 5.81 eV across c and 5.72 eV along c.", "Up to 12 eV, the mean ε₂, smoothed by 0.1 eV, has peaks of 1.7 at 7.0 eV, 1.9 at 8.0 eV, 1.7 at 9.1 eV and 2.6 at 10.4 eV.", "The onsets share the error of HSE06's gap. In our tests on crystals other than halides to which it gave 4 to 6 eV, HSE06 missed 14 measured band gaps by 0.4 eV on average, nearly always too narrow, and 28 edges of absorption by as much, either way."]}, "run_times": {"this_property": ["HSE06 single point (13 atoms, 32 k-points): 13 s on 16 vCPUs (Intel Xeon).", "r²SCAN single point with independent-particle optics (13 atoms, 75 k-points, 99 bands, k·p interpolation between the k-points): 54 s on 4 vCPUs (Intel Xeon).", "r²SCAN single point with independent-particle optics (13 atoms, 75 k-points, 1 k-point for the optics, 25 empty bands): 15 s on 4 vCPUs (Intel Xeon).", "Together these used 8.1 vCPU-minutes."]}}